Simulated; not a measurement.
{"formula": "Sc4As3", "space_group": "I-43d", "property": "orbital make-up of the electronic states", "method": {"name": "r²SCAN, with Löwdin's projections of the states", "program": "our DFT code", "known_error": "In our tests on 61 crystals, our DFT code and VASP agreed within 0.05 eV on a centre and 1 point on a share nine times in ten, but another choice of orbitals often changes a share by 10 to 60% of itself, and typically moves a centre by 0.1 eV, or by 0.3 for an early metal's d and 0.7 for a metal's p."}, "notes": ["Our DFT code projects the states on free atoms' orbitals, made orthogonal by Löwdin's method, and our own script averages over energy, so counts and shares are approximate.", "A shell's centre is the mean energy of the middle 80% of its filled states, over all its element's atoms, and its marks are the means around their 10% and 90% points. Its count includes its share of the bonds, so a formally empty shell has one too.", "Energies are from the Fermi level, and states are counted down to −17 eV. A shell may have gaps between its marks, so its centre is a mean and needn't be a level. Weight in a distant band can pull a mark far out, and the centre too.", "Densities of states are of both spins, and are converged to about 5%, except beside narrow peaks and in dips. Those at the Fermi level are averaged over about 0.1 eV, so beside a steep edge they take in its tail.", "The rest of the states lies in shells that aren't named, such as most elements' outer s, or in no orbital, as between the atoms. Most metals' empty p shells aren't projected on, so their neighbours' counts and shares take in part of that weight.", "The d shell of Sc is wide enough to take in part of the neighbours' states, so its weight in the filled states and at the Fermi level can be too high."], "caution": "The crystal's structure or ground state is in some doubt; see the notes after the results.", "structure": {"cell": {"a": 8.181}, "sites": [["Sc", "16c", 0.0698, 0.0698, 0.0698], ["As", "12a", 0.375, 0, 0.25]], "relaxed_in": "r²SCAN", "starting_structure": "a calculated one, made by putting other elements into a structure from the Materials Project or the Crystallography Open Database and relaxing it with the learned potential PET-OMat"}, "values": {"filled_shells": {"Sc 3d": {"electrons_per_atom": 1.9, "centre_eV": -2.46, "lower_mark_eV": null, "upper_mark_eV": -0.3}, "As 4s": {"electrons_per_atom": 1.6, "centre_eV": -11.63, "lower_mark_eV": -12.2, "upper_mark_eV": -10.5}, "As 4p": {"electrons_per_atom": 4.1, "centre_eV": -3.63, "lower_mark_eV": -5.2, "upper_mark_eV": -2.3}}, "states_at_the_fermi_level_per_eV_per_atom": 0.64, "mean_states_per_eV_per_atom_in_ranges_from_the_fermi_level": {"−1.5 to 0 eV": 0.29, "−0.3 to 0 eV": 0.5, "0 to 0.3 eV": 0.7, "0 to 1.5 eV": 0.78}, "shares_at_the_fermi_level_percent": {"Sc 3d": 88, "As 4p": 4, "the rest": 8}, "states_at_the_fermi_level_per_eV_per_atom_of_its_element": {"Sc 3d": 0.98, "As 4s": 0.005, "As 4p": 0.06}}, "ground_state": {"method": "r²SCAN", "program": "our DFT code", "energy_above_hull_meV_per_atom": 46, "magnetic_order": "ferromagnetic"}, "notes_on_the_results": {"notes": ["Part of Sc 3d lies far down, among the s bands, which pull its lower mark down to −7.2 eV, so that isn't given as a value.", "Within 1.5 eV of the Fermi level the density of states, per eV and atom and averaged over about 0.1 eV, is highest (1.16) at +1.45 eV. Within 1.5 eV of the Fermi level it is lowest (0.004) at −1.05 eV.", "The remaining notes are on the crystal's structure and ground state.", "DFT often gives a metal weak moments that the real one lacks, so this one's may not be real."]}, "run_times": {"this_property": ["Our DFT code, r²SCAN single point with density of states (14 atoms, 6×6×6 k-mesh, 12×12×12 k-mesh for the density of states, spin-polarised): 67 s on 16 vCPUs (AMD EPYC)."]}}